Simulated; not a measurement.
{"what": "The least recoil energy that knocks F off a surface, as in sputtering and in the ion step of plasma atomic layer etching", "surface": "bare Si(100), with buckled dimers (p(2×2)), then modified (added F: 8 in the cell, or 6.8 per nm²)", "kick": "It's given to the F atom, along the outward normal.", "series": "Other records change the material, its ending, the modifier, its coverage, the kicked atoms or the angle.", "method": "Born–Oppenheimer molecular dynamics in plane-wave PAW DFT, with r²SCAN in VASP, a cutoff of 400 eV and no dipole correction. It has a shifted 2×2 mesh, Gaussian smearing of 0.08 eV, whose free energy it follows, and the PAW files F, H and Si.", "search": "The kicked atoms are given one common velocity, and the rest start still, at 0 K. Velocity Verlet moves them on VASP's forces, with no thermostat and a time step that keeps each move under about 0.1 Å. As bonds stretch, the electrons are solved again from spin-polarised starts, and a lower state is taken. A trial near the threshold then goes back to about where that state became the lower. The energy that it still gains is added to the outward motion of the kicked atoms and their ligands. A trial ends once the leading atom has turned back, or has come clear, with whatever it carries, by 2.5 Å more than the covalent radii's sum and at least 4 Å, or by 0.8 Å less once it's over the whole slab and pulled by under 0.2 eV/Å. One that does neither in 1.6 ps or 700 steps, or that nears the slab's next image, counts as not leaving. One that is clear counts as leaving if it has energy to spare. That is its kinetic energy along the normal, less the binding that remains and the numerical drift of the total energy, of which a hot molecule, or one with atoms that weren't kicked, is charged only its rise's share. The binding comes from the slab and the fragment calculated apart, each neutral and as it stands. Kicks are tried until one that takes it off and one that doesn't lie within 6%. That assumes that a stronger kick never does less, which can fail where the atom runs into others or can take them with it. Where that seemed likely, a weaker kick was tried too.", "limits": "This is one site and one direction, and counts only the first flight. What leaves is taken to be neutral, and the electrons stay in their lowest state that was found. Their total spin is free to change, which a real flight may be too quick for, and would then cost more. There are no vibrations, which would spread the threshold, and no spin–orbit coupling, which would lower it for a heavy open-shell atom. It isn't the ion energy at which sputtering begins, since an ion passes on only part of its energy, and that has to be turned outwards.", "check_against_measurements": "Three thresholds in r²SCAN were checked against electron-beam damage. A threshold's largest part is the energy to free an atom, which was checked by 24 elements' cohesive energies, without zero-point or spin–orbit terms. In r²SCAN those are a mean of 0.36 eV (6%) off, and the differences between elements 0.51 eV (25%), of which 94% have the right sign. The three thresholds meet the marks that were set beforehand, but those differences miss theirs, of 20%, so a comparison between elemental solids is rough. Its bonds to other elements weren't checked.", "slab": "F₈H₁₆Si₅₆, over 118 Å². The slab was cut from the bulk crystal, with 7 atomic layers and an H-capped back. The lowest 2 layers and their H are held. Of the surface before its modification: The p(2×2) buckling stands in for the real face's closely related c(4×2). The modified layer is the lowest, in r²SCAN+rVV10 in our DFT code, of those that learned potentials proposed after 8,462 trial structures. A plasma leaves a layer that is less ordered, and often thicker. Its lattice is r²SCAN+rVV10's, from our DFT code. Its free atoms were relaxed in r²SCAN in VASP, to a largest force of 0.04 eV/Å.", "threshold_in_r²SCAN": {"eV": 6.79, "between_eV": [6.557, 6.918], "found": "where the spare energy vanishes, by interpolation", "the_F_leaves_just_above_it_as": "F", "ratio_to_the_frozen_removal_energy": 1.19}, "the_kicked_atoms": {"about": "In r²SCAN, before the kick. Bonds are judged by distance, up to 1.25 times the covalent radii's sum, but none is counted between a compound's cations, and only one for an H on a non-metal. Bader's charges scatter by about 0.1 e between like atoms, and divide a bond between the host's own atoms unreliably.", "kicked_mass_Da": 19.0, "depth_of_the_F_under_the_highest_atom_Å": 0.0, "bonds_to_the_rest_Å": {"F–Si": [1.61]}, "Bader_charges_e": {"the_kicked_F": -0.84, "mean_of_the_atoms_that_hold_it": {"Si": 0.82}}, "the_slab's_gap_on_these_k_points_eV": 1.44}, "frozen_removal_energy": {"about": "The energy to take the kicked atoms far away with every atom frozen, theirs and the slab's, as single points on the r²SCAN structure. The slab and the free atoms are each neutral, and each the lowest that a few starting spins led to. The other methods start from r²SCAN's electronic states, and only rVV10 has long-range dispersion. Nothing relaxes, so it's more than a desorption energy.", "eV": {"r²SCAN": 5.72, "r²SCAN+rVV10": 5.76, "PBEsol": 6.09, "RPBE": 5.5, "HSE06": 5.61}, "the_methods": "agree that it costs energy", "spread_eV": 0.59, "spread_%_of_r²SCAN's": 10.3, "moments_in_r²SCAN_μB": {"free F": 1, "the slab that is left": 1.0}}, "trials_in_r²SCAN": [{"kick_eV": 6.557, "outcome": "F comes clear, but would fall back", "after_fs": 82, "steps_calculated": 42, "highest_rise_Å": 2.78, "kinetic_energy_along_the_normal_eV": 0.18, "binding_that_remains_eV": 0.41, "spare_eV": -0.33, "gained_by_changes_of_spin_state_eV": 0.03, "drift_of_the_total_energy_%_of_the_kick": 1.4}, {"kick_eV": 6.918, "outcome": "F leaves", "after_fs": 62, "steps_calculated": 36, "highest_rise_Å": 2.78, "kinetic_energy_along_the_normal_eV": 0.69, "binding_that_remains_eV": 0.43, "spare_eV": 0.18, "gained_by_changes_of_spin_state_eV": 0.02, "drift_of_the_total_energy_%_of_the_kick": 1.1}, {"kick_eV": 8.305, "outcome": "F leaves", "after_fs": 51, "steps_calculated": 35, "highest_rise_Å": 3.1, "kinetic_energy_along_the_normal_eV": 2.23, "binding_that_remains_eV": 0.34, "spare_eV": 1.87, "gained_by_changes_of_spin_state_eV": 0.13, "drift_of_the_total_energy_%_of_the_kick": 0.3}], "the_slowest_flight_that_left": {"about": "In r²SCAN, after the kick of 6.918 eV. The rise, the kinetic energy and the pull are along the normal, for the centre of mass of the kicked atoms with any ligands that hung on them, less any that have broken away. Their moment is that within the PAW spheres, which hold only part of it.", "columns": ["fs", "rise_Å", "kinetic_energy_eV", "the_cell's_potential_energy_eV", "pull_back_eV_per_Å", "moment_μB"], "rows": [[6.73, 0.53, 5.22, 1.66, 4.16, 0.0], [14.88, 1.06, 3.23, 3.4, 3.23, 0.0], [25.39, 1.58, 1.84, 4.63, 1.96, 0.36], [36.53, 2.01, 1.19, 5.37, 1.17, 0.52], [53.01, 2.52, 0.78, 5.86, 0.5, 0.56]], "hardest_pull_eV_per_Å": 4.16, "at_a_rise_of_Å": 0.53, "as_F_comes_clear": {"angle_from_the_normal_deg": 19, "kinetic_energy_of_its_sideways_motion_eV": 0.08, "kinetic_energy_of_the_slab_eV": 0.31, "largest_move_of_an_atom_of_the_slab_Å": 0.55}}, "least_energy_of_a_particle_that_could_give_the_kick": {"about": "By the kinematics of one elastic head-on collision, from the r²SCAN threshold. They hold only for one direct hit from behind the atom, as by an electron that has crossed a thin foil, and aren't thresholds for a plasma's ions.", "an_ion_eV": {"He": 11.8, "Ne": 6.8, "Ar": 7.77, "Kr": 11.3, "Xe": 15.4}, "an_electron_keV": 55.8}, "tests_of_the_method": {"The frozen removal energy in r²SCAN on a Γ-centred 3×3 mesh": {"eV": 5.72, "difference_eV": 0.0, "difference_%": 0.0}}, "structure": {"about": "In Å, with atoms counted from 0.", "cell": [[10.872, 0.0, 0.0], [0.0, 10.872, 0.0], [0.0, 0.0, 24.4]], "symbols": ["Si", "Si", "Si", "Si", "Si", "Si", "Si", "Si", "Si", "Si", "Si", "Si", "Si", "Si", "Si", "Si", "H", "H", "H", "H", "H", "H", "H", "H", "H", "H", "H", "H", "H", "H", "H", "H", "Si", "Si", "Si", "Si", "Si", "Si", "Si", "Si", "Si", "Si", "F", "F", "Si", "Si", "Si", "Si", "Si", "Si", "Si", "Si", "Si", "Si", "F", "F", "Si", "Si", "Si", "Si", "Si", "Si", "Si", "Si", "Si", "Si", "F", "F", "Si", "Si", "Si", "Si", "Si", "Si", "Si", "Si", "Si", "Si", "F", "F"], "positions": [[5.436, 5.436, 2.928], [8.154, 8.154, 2.928], [5.436, 0.0, 2.928], [8.154, 2.718, 2.928], [0.0, 5.436, 2.928], [2.718, 8.154, 2.928], [0.0, 0.0, 2.928], [2.718, 2.718, 2.928], [9.513, 6.795, 4.287], [1.359, 9.513, 4.287], [9.513, 1.359, 4.287], [1.359, 4.077, 4.287], [4.077, 6.795, 4.287], [6.795, 9.513, 4.287], [4.077, 1.359, 4.287], [6.795, 4.077, 4.287], [4.622, 4.638, 2.007], [6.25, 6.233, 2.007], [7.356, 7.339, 2.007], [8.951, 8.968, 2.007], [4.644, 10.056, 2.0], [6.227, 0.815, 2.0], [7.338, 1.927, 2.0], [8.969, 3.509, 2.0], [0.791, 6.251, 2.0], [10.08, 4.62, 2.0], [3.533, 8.945, 2.0], [1.903, 7.362, 2.0], [0.814, 0.798, 2.007], [10.057, 10.074, 2.007], [1.92, 1.904, 2.007], [3.515, 3.532, 2.007], [8.171, 5.418, 5.644], [8.136, 0.018, 5.644], [1.361, 6.793, 7.07], [1.357, 1.361, 6.931], [0.0, 5.436, 8.461], [0.0, 0.001, 8.257], [4.133, 6.739, 9.727], [4.021, 1.416, 9.727], [3.221, 4.934, 10.926], [2.215, 0.504, 10.926], [0.112, 2.607, 12.438], [2.607, 0.112, 12.438], [10.893, -2.739, 5.644], [10.85, -8.132, 5.644], [4.075, -1.357, 7.07], [4.079, -6.796, 6.931], [2.718, -2.717, 8.461], [2.718, -8.153, 8.258], [6.851, -1.414, 9.728], [6.739, -6.738, 9.727], [5.94, -3.221, 10.926], [4.932, -7.649, 10.926], [2.829, -5.547, 12.438], [5.324, -8.042, 12.437], [13.607, -0.017, 5.644], [13.572, -5.418, 5.644], [6.797, 1.358, 7.07], [6.793, -4.075, 6.931], [5.436, 0.001, 8.461], [5.436, -5.435, 8.257], [9.569, 1.304, 9.728], [9.457, -4.02, 9.727], [8.657, -0.502, 10.926], [7.65, -4.932, 10.926], [5.548, -2.828, 12.438], [8.043, -5.324, 12.438], [5.457, 2.696, 5.644], [5.414, -2.696, 5.644], [-1.36, 4.079, 7.07], [-1.357, -1.36, 6.931], [-2.718, 2.718, 8.461], [-2.718, -2.717, 8.258], [1.415, 4.022, 9.728], [1.303, -1.302, 9.727], [0.504, 2.215, 10.926], [-0.504, -2.213, 10.926], [-2.607, -0.111, 12.438], [-0.112, -2.606, 12.437]], "held_atoms": [0, 1, 2, 3, 4, 5, 6, 7, 8, 9, 10, 11, 12, 13, 14, 15, 16, 17, 18, 19, 20, 21, 22, 23, 24, 25, 26, 27, 28, 29, 30, 31], "kicked_atoms": [42], "direction_of_the_kick": [0, 0, 1], "moves_of_over_0.2_Å_by_the_end_of_the_trial_at_6.918_eV": {"F 42": [0.32, -0.31, 2.78], "Si 62": [0.08, 0.09, 0.21], "Si 74": [-0.09, -0.08, 0.21], "Si 76": [-0.05, 0.06, 0.54]}}, "run_times": ["r²SCAN relaxation in VASP (80 atoms): 895 s on 32 vCPUs (Intel Xeon).", "single point in VASP (r²SCAN), 7 runs (79 to 80 atoms): 107 to 643 s each on 32 vCPUs (AMD EPYC, Intel Xeon).", "single points of a free atom or molecule in VASP, in several spin states (r²SCAN) (1 atoms): 45 s on 16 vCPUs (AMD EPYC).", "a leg of a r²SCAN trajectory in VASP, 6 runs (80 atoms): 1,102 to 4,810 s each on 32 vCPUs (AMD EPYC).", "single points in VASP (r²SCAN, r²SCAN+rVV10, PBEsol, RPBE), 2 runs (79 to 80 atoms): 149 to 409 s each on 32 vCPUs (AMD EPYC).", "single points of a free atom or molecule in VASP, in several spin states (r²SCAN, r²SCAN+rVV10, PBEsol, RPBE) (1 atoms): 59 s on 16 vCPUs (AMD EPYC).", "r²SCAN single point in VASP, with Bader's charges by critic2 (80 atoms): 137 s on 32 vCPUs (AMD EPYC).", "single points in VASP (r²SCAN, HSE06), 2 runs (79 to 80 atoms): 655 to 1,493 s each on 32 vCPUs (AMD EPYC, Intel Xeon).", "single points of a free atom or molecule in VASP, in several spin states (r²SCAN, HSE06) (1 atoms): 47 s on 16 vCPUs (AMD EPYC)."]}